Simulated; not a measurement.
{"formula": "Eu2GeSe4", "space_group": "P2_1/m", "property": "magnetic ground state among collinear orders", "method": {"name": "r²SCAN+rVV10", "program": "dft", "known_error": "On compounds whose moments are Eu's in our tests, it told rightly whether a magnet has a net moment or is an antiferromagnet in 40 of 65, gave a net moment to 25 of the 51 antiferromagnets, and gave moments to all 6 that have no magnetic order. Its competing phases and elements may have used any of our builds. Put on one zero, their energies agreed within 0.13 meV per atom in nine of ten, but about one magnetic run in fifty ended in another state."}, "notes": ["The moments are spins alone, and a site's is that within a sphere whose radius is about 0.4 of its atom's shortest bond.", "A label such as Eu1 counts that element's sites, in the structure's order.", "A real form can lie above another if it is made at high pressure or temperature. DFT can also misrank two forms, as r²SCAN puts rutile above anatase, and hcp Co above bcc.", "r²SCAN can make the volume of a compound of divalent Eu 5% too small.", "r²SCAN puts europium's filled 4f states too high, so the real gap may be much wider than r²SCAN's."], "caution": "Some of these results are doubtful; see the notes after them.", "values": {"magnetic_order": "ferromagnetic", "kind_of_order_is_decided_in_this_method": false, "net_moment_μB_per_formula_unit": 14.0, "magnetisation_T": 0.87, "site_moments_μB": {"Eu1": 6.85, "Eu2": 6.87}, "list_of_orders": [{"order": "parallel spins", "energy_meV_per_magnetic_atom": 0}, {"order": "spins opposed in none of the Eu1–Eu2 pairs at 4.12 Å, half of the Eu1–Eu1 pairs at 4.63 Å, half of the Eu2–Eu2 pairs at 5.22 Å, half of the Eu1–Eu2 pairs at 6.26 Å, all of the Eu1–Eu1 pairs at 6.90 Å and all of the Eu2–Eu2 pairs at 6.90 Å", "energy_meV_per_magnetic_atom": 0.5}, {"order": "spins opposed in none of the Eu1–Eu2 pairs at 4.12 Å, all of the Eu1–Eu1 pairs at 4.63 Å, all of the Eu2–Eu2 pairs at 5.22 Å, all of the Eu1–Eu2 pairs at 6.26 Å, none of the Eu1–Eu1 pairs at 6.90 Å and none of the Eu2–Eu2 pairs at 6.90 Å", "energy_meV_per_magnetic_atom": 1.5}]}, "structure": {"cell": {"a": 6.919, "b": 6.901, "c": 8.288, "beta": 107.63}, "sites": [["Eu", "2e", 0.2335, 0.25, 0.0602], ["Eu", "2e", 0.2479, 0.25, 0.5605], ["Ge", "2e", 0.7678, 0.25, 0.1937], ["Se", "2e", 0.5845, 0.25, 0.3921], ["Se", "2e", 0.5859, 0.25, 0.9029], ["Se", "4f", -0.0001, 0.5088, 0.2538]], "relaxed_in": "r²SCAN+rVV10", "starting_structure": "a calculated one from the Materials Project"}, "ground_state": {"method": "r²SCAN+rVV10", "program": "dft", "energy_above_hull_meV_per_atom": 34}, "notes_on_the_results": {"notes": ["By their coarse meshes of k-points, the list's energies can be several meV off.", "Another structure of this formula, one built by analogy with a form of Sr₂GeSe₄, in space group Ama2, lies 21 meV per atom below the crystal.", "The magnetic order is undecided, since the lowest states are too close to rank with confidence. One of them has opposed spins and no net moment, and the values are for another. The pairs that Se bridges at over 140° are Eu–Se–Eu at 6.26 Å (177°) and 6.90 Å (142 to 144°).", "This is the lowest state found from 26 collinear starts. The list's distances and energies, per Eu, are from rougher runs with fewer k-points, on the structure relaxed from parallel spins. With the full k-points, and relaxed only where that promised a gain, the best other state lies 0.6 meV per Eu higher. The list leaves out further states, from +1.9 up."]}}